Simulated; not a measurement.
{"series": "Ions by the loss of NH2 from Zr(NH2)ₙ(NMe2), in the gas", "what_changes": "the number of NH2 ligands, n", "about": "These values are gathered from the members' own records, and the series may have further members that aren't given here. A pair of members is compared in the methods that have both. The methods disagree on it if two put it in opposite orders, each by more than any stated margin, and it's otherwise too close to tell if one is within that margin. Signs are counted likewise. A percentage is null where the mean size is within the margin. Agreement between methods doesn't show that they're right.", "quantities": [{"quantity": "the threshold at 0 K of dissociative attachment, with the electron on what is lost, in eV", "methods_and_checks": ["A threshold is the least energy that an electron has to bring for the parts at rest, with no barrier or resonance calculated, and a negative one means that the step gives out energy. Single points in PySCF, in a triple-zeta basis with diffuse functions (quadruple zeta for CCSD(T)), on ωB97X-D3(BJ) structures, with a shared spin–orbit shift and, unless the value is vertical, zero-point energy. A member may never have been made. Each ion has the lowest form that any start reached. Other isomers weren't searched for, and may lie lower. Thresholds of attachment aren't checked against measurements."], "members": [{"member": "e⁻ + Zr(NH2)(NMe2) → Zr(NMe2) + NH2⁻", "note": "The methods disagree on the spin of Zr(NH2)(NMe2): the triplet is lower in PBE0-D3(BJ) and r²SCAN-D4, by up to 0.04 eV. The relaxed Zr(NH2)(NMe2) is taken as the singlet in every method. The methods disagree on the spin of Zr(NMe2): the quartet is lower in r²SCAN-D4, by up to 0.06 eV. The relaxed Zr(NMe2) is taken as the doublet in every method. Its own record has more doubts.", "ωB97M-V": 3.58, "PBE0-D3(BJ)": 3.79, "r²SCAN-D4": 3.78, "B2GP-PLYP-D3(BJ)": 3.6, "CCSD(T)": 3.48}, {"member": "e⁻ + Zr(NH2)2(NMe2) → Zr(NH2)(NMe2) + NH2⁻", "note": "The methods disagree on the spin of Zr(NH2)(NMe2): the triplet is lower in PBE0-D3(BJ) and r²SCAN-D4, by up to 0.04 eV. The relaxed Zr(NH2)(NMe2) is taken as the singlet in every method. In ωB97M-V, Zr(NH2)(NMe2) is a mixture of spins (⟨S²⟩ is 0.56, against 0.00 for a pure singlet), and no energy is corrected for that.", "ωB97M-V": 3.82, "PBE0-D3(BJ)": 3.9, "r²SCAN-D4": 3.85, "B2GP-PLYP-D3(BJ)": 3.91, "CCSD(T)": 3.79}, {"member": "e⁻ + Zr(NH2)3(NMe2) → Zr(NH2)2(NMe2) + NH2⁻", "ωB97M-V": 3.59, "PBE0-D3(BJ)": 3.53, "r²SCAN-D4": 3.46, "B2GP-PLYP-D3(BJ)": 3.59, "CCSD(T)": 3.51}], "agreement": {"margin": 0.05, "all methods": {"on_each_member's_sign": {"agree": 3, "disagree": 0}, "on_each_pair's_order": {"agree": 2, "disagree": 0, "too_close_to_tell": 1}}, "PBE0-D3(BJ) against ωB97M-V": {"on_each_member's_sign": {"agree": 3, "disagree": 0}, "on_each_pair's_order": {"agree": 2, "disagree": 0, "too_close_to_tell": 1}, "mean_difference": 0.0767, "mean_absolute_difference_as_percent_of_the_mean_size": 3.2, "mean_absolute_difference_in_changes_between_members_as_percent_of_their_mean_size": 112.5}, "r²SCAN-D4 against ωB97M-V": {"on_each_member's_sign": {"agree": 3, "disagree": 0}, "on_each_pair's_order": {"agree": 2, "disagree": 0, "too_close_to_tell": 1}, "mean_difference": 0.0333, "mean_absolute_difference_as_percent_of_the_mean_size": 3.3, "mean_absolute_difference_in_changes_between_members_as_percent_of_their_mean_size": 137.5}, "B2GP-PLYP-D3(BJ) against ωB97M-V": {"on_each_member's_sign": {"agree": 3, "disagree": 0}, "on_each_pair's_order": {"agree": 2, "disagree": 0, "too_close_to_tell": 1}, "mean_difference": 0.0367, "mean_absolute_difference_as_percent_of_the_mean_size": 1.0, "mean_absolute_difference_in_changes_between_members_as_percent_of_their_mean_size": 37.5}, "CCSD(T) against ωB97M-V": {"on_each_member's_sign": {"agree": 3, "disagree": 0}, "on_each_pair's_order": {"agree": 2, "disagree": 0, "too_close_to_tell": 1}, "mean_difference": -0.07, "mean_absolute_difference_as_percent_of_the_mean_size": 1.9, "mean_absolute_difference_in_changes_between_members_as_percent_of_their_mean_size": 29.2}}}, {"quantity": "the threshold at 0 K of dissociative ionisation, in eV", "methods_and_checks": ["A threshold is the least energy that an electron has to bring for the parts at rest, with no barrier or resonance calculated, and a negative one means that the step gives out energy. Single points in PySCF, in a triple-zeta basis with diffuse functions (quadruple zeta for CCSD(T)), on ωB97X-D3(BJ) structures, with a shared spin–orbit shift and, unless the value is vertical, zero-point energy. A member may never have been made. Each ion has the lowest form that any start reached. Other isomers weren't searched for, and may lie lower. The check that follows covers only the members that are marked as within it. On 16 measured thresholds of dissociative ionisation (of halomethanes, three hydrides and three carbonyls), ωB97M-V is off by a mean of 0.25 eV (2.1%), which passes the limit of 3% that was set beforehand, as do its trends."], "members": [{"member": "e⁻ + Zr(NH2)(NMe2) → Zr(NMe2)⁺ (rearranged) + NH2 + 2 e⁻", "note": "Zr(NMe2)⁺ has 1 new Zr–C contact at a bonding distance (2.59 Å) and 1 new Zr–H contact at a bonding distance (2.32 Å). So this value isn't comparable with an intact ion's. The methods disagree on the spin of Zr(NH2)(NMe2): the triplet is lower in PBE0-D3(BJ) and r²SCAN-D4, by up to 0.04 eV. The relaxed Zr(NH2)(NMe2) is taken as the singlet in every method. In ωB97M-V, Zr(NH2)(NMe2) is a mixture of spins (⟨S²⟩ is 0.56, against 0.00 for a pure singlet), and no energy is corrected for that.", "ωB97M-V": 9.99, "PBE0-D3(BJ)": 9.83, "r²SCAN-D4": 9.79, "B2GP-PLYP-D3(BJ)": 9.9, "CCSD(T)": 10.08}, {"member": "e⁻ + Zr(NH2)2(NMe2) → Zr(NH2)(NMe2)⁺ + NH2 + 2 e⁻", "ωB97M-V": 10.15, "PBE0-D3(BJ)": 10.04, "r²SCAN-D4": 9.98, "B2GP-PLYP-D3(BJ)": 10.12, "CCSD(T)": 10.21}, {"member": "e⁻ + Zr(NH2)3(NMe2) → Zr(NH2)2(NMe2)⁺ + NH2 + 2 e⁻", "ωB97M-V": 9.76, "PBE0-D3(BJ)": 9.57, "r²SCAN-D4": 9.52, "B2GP-PLYP-D3(BJ)": 9.72, "CCSD(T)": 9.81}], "agreement": {"margin": 0.05, "all methods": {"on_each_member's_sign": {"agree": 3, "disagree": 0}, "on_each_pair's_order": {"agree": 3, "disagree": 0}}, "PBE0-D3(BJ) against ωB97M-V": {"on_each_member's_sign": {"agree": 3, "disagree": 0}, "on_each_pair's_order": {"agree": 3, "disagree": 0}, "mean_difference": -0.153, "mean_absolute_difference_as_percent_of_the_mean_size": 1.5, "mean_absolute_difference_in_changes_between_members_as_percent_of_their_mean_size": 20.5}, "r²SCAN-D4 against ωB97M-V": {"on_each_member's_sign": {"agree": 3, "disagree": 0}, "on_each_pair's_order": {"agree": 3, "disagree": 0}, "mean_difference": -0.203, "mean_absolute_difference_as_percent_of_the_mean_size": 2.0, "mean_absolute_difference_in_changes_between_members_as_percent_of_their_mean_size": 17.9}, "B2GP-PLYP-D3(BJ) against ωB97M-V": {"on_each_member's_sign": {"agree": 3, "disagree": 0}, "on_each_pair's_order": {"agree": 3, "disagree": 0}, "mean_difference": -0.0533, "mean_absolute_difference_as_percent_of_the_mean_size": 0.5, "mean_absolute_difference_in_changes_between_members_as_percent_of_their_mean_size": 15.4}, "CCSD(T) against ωB97M-V": {"on_each_member's_sign": {"agree": 3, "disagree": 0}, "on_each_pair's_order": {"agree": 3, "disagree": 0}, "mean_difference": 0.0667, "mean_absolute_difference_as_percent_of_the_mean_size": 0.7, "mean_absolute_difference_in_changes_between_members_as_percent_of_their_mean_size": 10.3}}}, {"quantity": "the threshold at 0 K of dissociative attachment, with the electron on what remains, in eV", "methods_and_checks": ["A threshold is the least energy that an electron has to bring for the parts at rest, with no barrier or resonance calculated, and a negative one means that the step gives out energy. Single points in PySCF, in a triple-zeta basis with diffuse functions (quadruple zeta for CCSD(T)), on ωB97X-D3(BJ) structures, with a shared spin–orbit shift and, unless the value is vertical, zero-point energy. A member may never have been made. Each ion has the lowest form that any start reached. Other isomers weren't searched for, and may lie lower. Thresholds of attachment aren't checked against measurements."], "members": [{"member": "e⁻ + Zr(NH2)(NMe2) → Zr(NMe2)⁻ + NH2", "note": "The methods disagree on the spin of Zr(NH2)(NMe2): the triplet is lower in PBE0-D3(BJ) and r²SCAN-D4, by up to 0.04 eV. The relaxed Zr(NH2)(NMe2) is taken as the singlet in every method. In ωB97M-V, Zr(NH2)(NMe2) is a mixture of spins (⟨S²⟩ is 0.56, against 0.00 for a pure singlet), and no energy is corrected for that. Its own record has more doubts.", "ωB97M-V": 3.83, "PBE0-D3(BJ)": 3.77, "r²SCAN-D4": 3.72, "B2GP-PLYP-D3(BJ)": 3.92, "CCSD(T)": 3.79}, {"member": "e⁻ + Zr(NH2)2(NMe2) → Zr(NH2)(NMe2)⁻ + NH2", "note": "In the reference determinant of B2GP-PLYP-D3(BJ), Zr(NH2)(NMe2)⁻ is a mixture of spins (⟨S²⟩ is 0.98, against 0.75 for a pure doublet), which makes B2GP-PLYP-D3(BJ) less sure.", "ωB97M-V": 4.03, "PBE0-D3(BJ)": 4.01, "r²SCAN-D4": 4.0, "B2GP-PLYP-D3(BJ)": 4.11, "CCSD(T)": 3.95}, {"member": "e⁻ + Zr(NH2)3(NMe2) → Zr(NH2)2(NMe2)⁻ + NH2", "ωB97M-V": 4.16, "PBE0-D3(BJ)": 4.04, "r²SCAN-D4": 3.98, "B2GP-PLYP-D3(BJ)": 4.04, "CCSD(T)": 3.93}], "agreement": {"margin": 0.05, "all methods": {"on_each_member's_sign": {"agree": 3, "disagree": 0}, "on_each_pair's_order": {"agree": 2, "disagree": 1}}, "PBE0-D3(BJ) against ωB97M-V": {"on_each_member's_sign": {"agree": 3, "disagree": 0}, "on_each_pair's_order": {"agree": 2, "disagree": 0, "too_close_to_tell": 1}, "mean_difference": -0.0667, "mean_absolute_difference_as_percent_of_the_mean_size": 1.7, "mean_absolute_difference_in_changes_between_members_as_percent_of_their_mean_size": 30.3}, "r²SCAN-D4 against ωB97M-V": {"on_each_member's_sign": {"agree": 3, "disagree": 0}, "on_each_pair's_order": {"agree": 2, "disagree": 0, "too_close_to_tell": 1}, "mean_difference": -0.107, "mean_absolute_difference_as_percent_of_the_mean_size": 2.7, "mean_absolute_difference_in_changes_between_members_as_percent_of_their_mean_size": 45.5}, "B2GP-PLYP-D3(BJ) against ωB97M-V": {"on_each_member's_sign": {"agree": 3, "disagree": 0}, "on_each_pair's_order": {"agree": 2, "disagree": 1}, "mean_difference": 0.0167, "mean_absolute_difference_as_percent_of_the_mean_size": 2.4, "mean_absolute_difference_in_changes_between_members_as_percent_of_their_mean_size": 63.6}, "CCSD(T) against ωB97M-V": {"on_each_member's_sign": {"agree": 3, "disagree": 0}, "on_each_pair's_order": {"agree": 2, "disagree": 0, "too_close_to_tell": 1}, "mean_difference": -0.117, "mean_absolute_difference_as_percent_of_the_mean_size": 2.9, "mean_absolute_difference_in_changes_between_members_as_percent_of_their_mean_size": 57.6}}}]}